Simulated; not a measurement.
{"formula": "Ca3AgAu3", "space_group": "Imm2", "property": "Bader charges", "method": {"name": "r²SCAN, with Bader's analysis of the density", "program": "our DFT code", "known_error": "In our tests on over 100 crystals, our DFT code's and VASP's mean charges of an element differed by 0.01 e in the median, and by about 0.3 e at most, in perchlorates, where our DFT code's match a calculation with all the electrons."}, "notes": ["Sites are numbered by element in the order of the structure's list, and are given only where an element's atoms differ by 0.05 e or more.", "A Bader charge is not an oxidation state: in a salt it's usually smaller, and in an alloy it also counts how the atoms share the space.", "Our own script averages the atoms' charges, and gives any maximum of the density on a bond between two like atoms of a non-metal or metalloid to those atoms.", "Electrons between the atoms, as in an electride, count as an atom's unless the density has a maximum there.", "The values leave out spin–orbit coupling."], "structure": {"cell": {"a": 3.904, "b": 4.437, "c": 19.895}, "sites": [["Ca", "2a", 0, 0, 0], ["Ca", "2a", 0, 0, 0.3779], ["Ca", "2b", 0, 0.5, 0.1814], ["Ag", "2b", 0, 0.5, 0.7561], ["Au", "2a", 0, 0, 0.5335], ["Au", "2a", 0, 0, 0.8415], ["Au", "2b", 0, 0.5, 0.6207]], "relaxed_in": "r²SCAN", "starting_structure": "a calculated one from the Alexandria database"}, "values": {"mean_charges_e": {"Ca": 1.42, "Ag": -0.6, "Au": -1.22}, "charges_of_unlike_sites_e": {"Ca1": 1.4, "Ca2": 1.39, "Ca3": 1.47, "Au1": -1.27, "Au2": -1.36, "Au3": -1.04}, "mean_basin_volumes_Å3": {"Ca": 14.6, "Ag": 27.4, "Au": 33.7}}, "ground_state": {"method": "r²SCAN", "program": "our DFT code", "energy_above_hull_meV_per_atom": 41, "magnetic_order": "none"}, "run_times": {"this_property": ["Our DFT code, r²SCAN single point with Bader charges (7 atoms, 560 k-points): 41 s on 4 vCPUs (AMD EPYC)."]}}